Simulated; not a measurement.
{"formula": "Rb4PbO4", "space_group": "P-1", "property": "elastic stiffness", "method": {"name": "r²SCAN, from the stresses under strains of about 1% with the atoms relaxed, at 0 K", "program": "dft", "known_error": "In our tests of r²SCAN on semiconductors and insulators without moments, the bulk modulus was typically 6% from the measured one (167 crystals), and the shear modulus 4%, mostly too high (57)."}, "notes": ["The constants are the independent ones, in Voigt's notation, with x along a and y in the plane of a and b.", "The first three moduli are a polycrystal's, as Hill's means of Reuss's and Voigt's bounds, and they give the sound speeds and the Debye temperature. The hydrostatic bulk modulus is a single crystal's, in the limit of zero pressure. The minimum conductivity is Cahill's estimate of what vibrations alone would carry in the same solid fully disordered, at high temperature, and isn't the crystal's.", "An elastically stable crystal can still have unstable vibrations.", "The values leave out spin–orbit coupling.", "The remaining notes are on the crystal's structure and ground state.", "The gap in r²SCAN is typically 20 to 30% too narrow, by our tests."], "structure": {"cell": {"a": 6.861, "b": 6.887, "c": 10.253, "alpha": 71.52, "beta": 78.94, "gamma": 66.95}, "sites": [["Rb", "2i", 0.2168, 0.4636, 0.1191], ["Rb", "2i", 0.2407, 0.2627, 0.5303], ["Rb", "2i", 0.2513, 0.9164, 0.3333], ["Rb", "2i", 0.2774, 0.0077, 0.9407], ["Pb", "2i", 0.2789, 0.6544, 0.7466], ["O", "2i", 0.0319, 0.8008, 0.8794], ["O", "2i", 0.121, 0.6645, 0.5893], ["O", "2i", 0.4648, 0.3413, 0.8545], ["O", "2i", 0.4707, 0.8457, 0.6899]], "relaxed_in": "r²SCAN", "starting_structure": "a calculated one from the Materials Cloud three-dimensional crystals database, as copied in the data set Massive Atomic Diversity"}, "values": {"bulk_modulus_GPa": 32.1, "shear_modulus_GPa": 11.9, "young_modulus_GPa": 31.7, "poisson_ratio": 0.34, "elastically_stable": true, "elastic_constants_GPa": {"C11": 55.2, "C12": 23.0, "C13": 23.3, "C22": 49.9, "C23": 27.3, "C33": 42.4, "C44": 12.3, "C55": 12.9, "C66": 13.2, "C14": -2.5, "C15": 5.0, "C16": -0.2, "C24": 2.5, "C25": 4.6, "C26": 0.8, "C34": -3.6, "C35": 1.3, "C36": 1.1, "C45": -2.2, "C46": 0.6, "C56": -0.1}, "density_g_per_cm3": 4.83, "hydrostatic_bulk_modulus_GPa": 31.5, "bulk_modulus_bounds_GPa": [31.5, 32.7], "shear_modulus_bounds_GPa": [11.2, 12.6], "universal_anisotropy_index": 0.69, "bulk_over_shear_modulus": 2.7, "young_moduli_along_x_y_z_GPa": [39.4, 27.6, 22.8], "linear_compressibilities_along_x_y_z_per_TPa": [9.69, 9.17, 12.9], "longitudinal_sound_speed_km_per_s": 3.15, "transverse_sound_speed_km_per_s": 1.57, "mean_sound_speed_km_per_s": 1.76, "debye_temperature_K": 183, "minimum_lattice_thermal_conductivity_W_per_m_K": 0.43}, "ground_state": {"method": "r²SCAN", "program": "dft", "energy_above_hull_meV_per_atom": 0, "magnetic_order": "none"}, "run_times": {"this_property": ["r²SCAN relaxation in a fixed cell for the elastic constants, 13 runs (18 atoms, 60 k-points): from 16 s (3 steps) to 30 s (5 steps) on 16 vCPUs (AMD EPYC), summing to 5.0 min."]}}